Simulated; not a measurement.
{"formula": "KCaP", "space_group": "P4/nmm", "property": "relaxed structure and formation energy", "method": {"name": "r²SCAN+rVV10", "program": "dft"}, "notes": ["A learned potential took the relaxation's first steps, and DFT finished it. No distortion of lower symmetry was looked for, except any that an order of spins or orbitals brings, so the crystal may be unstable against one.", "The hull is built from a list of measured and predicted phases of these elements, in the same method. Most of those were relaxed by a learned potential and then loosely by DFT, which in a few left the potential's cell as it was.", "The formation energy is relative to bcc K, fcc Ca and black P (measured enthalpies usually start from red P or else from white P, which lies higher).", "Our list of phases has no other structure of this formula, so none was compared.", "The gap in r²SCAN+rVV10 is typically 20 to 30% too narrow, by our tests."], "structure": {"origin_choice": 2, "cell": {"a": 4.986, "c": 7.439}, "sites": [["K", "2c", 0.25, 0.25, 0.378], ["Ca", "2a", 0.75, 0.25, 0], ["P", "2c", 0.25, 0.25, 0.8101]], "relaxed_in": "r²SCAN+rVV10", "before_relaxation": {"source": "a calculated one, made by putting other elements into a structure from the Materials Project or the Crystallography Open Database and relaxing it with the learned potential PET-OMat", "space_group": "P4/nmm", "origin_choice": 2, "cell": {"a": 5.028, "c": 7.518}, "sites": [["K", "2c", 0.25, 0.25, 0.3797], ["Ca", "2a", 0.75, 0.25, 0], ["P", "2c", 0.25, 0.25, 0.8112]]}}, "values": {"formation_energy_eV_per_atom": -0.969, "energy_above_hull_meV_per_atom": 0, "cohesive_energy_eV_per_atom": 3.2, "band_gap_eV": 2.2, "gap_is_direct": false, "least_direct_gap_eV": 2.36, "density_g_per_cm3": 1.98, "volume_Å3_per_atom": 30.83, "magnetic_order": "none", "dimensions_of_bonding": 3, "is_polar": false, "nearest_neighbours_Å": {"Ca–P": 2.87, "K–P": 3.21}, "neighbours": {"K": "5 P (1 at 3.21 and 4 at 3.79 Å) and 4 Ca at 3.76 Å [1 more P at 4.22 Å]", "Ca": "4 P at 2.87 Å [CaP₄ tetrahedron, angles 104 to 121°]", "P": "4 Ca at 2.87 Å and 5 K (1 at 3.21 and 4 at 3.79 Å)"}, "shortest_distances_of_other_pairs_Å": {"Ca–Ca": 3.53, "K–K": 3.97}, "lowest_mixture_of_other_formulas": [{"formula": "Ca4P3", "space_group": "Pbam", "share_of_atoms": 0.583, "formation_energy_eV_per_atom": -1.353, "structure_is_by_analogy": true}, {"formula": "K3P", "space_group": "P6_3/mmc", "share_of_atoms": 0.333, "formation_energy_eV_per_atom": -0.36, "structure_is_from": "the Materials Project"}, {"formula": "K", "share_of_atoms": 0.083}], "energy_above_that_mixture_meV_per_atom": -60}, "notes_on_the_results": {"notes": ["Through its 4 P, Ca shares edges with 4 Ca, and corners with 4 Ca (Ca–P–Ca 121°). That count leaves out K.", "The strongest bonds, judged by their lengths, form layers, but the longer bonds between those, of which the shortest is K–P at 3.79 Å, add up to enough for the network to count as three-dimensional.", "The relaxed crystal is itself among the listed phases, one built by analogy with a form of KMgP.", "No moments survive from a start with parallel spins.", "The band gap is indirect, from M to Γ. The least direct gap lies at Γ."], "on_the_method": {"known_error": "On compounds with a large volume per atom in our tests, it missed measured formation enthalpies by 0.06 eV per atom and volumes by 1.7% on average. Its competing phases and elements may have used any of our builds. Put on one zero, their energies agreed within 0.13 meV per atom in nine of ten, but about one magnetic run in fifty ended in another state."}}, "run_times": {"relaxation_and_ground_state": ["r²SCAN+rVV10 single point, 2 runs (6 atoms): 8 s (216 k-points) and 10 s (75 k-points, spin-polarised) on 4 vCPUs (Intel Xeon).", "r²SCAN+rVV10 relaxation (6 atoms, 75 k-points, 5 steps): 8 s on 4 vCPUs (Intel Xeon).", "r²SCAN+rVV10 single point with band energies, 2 runs (6 atoms, 75 k-points): 7 s (bands at 16 k-points) and 10 s (bands at 58 k-points) on 4 vCPUs (Intel Xeon).", "Together these used 2.9 vCPU-minutes."]}}